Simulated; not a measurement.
{"formula": "LaYO2(O2)", "space_group": "Cm", "property": "effective masses", "method": {"name": "r²SCAN without spin–orbit coupling or phonons, as the bare bands' conductivity masses, averaged over each edge's carriers at 300 K", "program": "The DFT code and BoltzTraP2 26.3.1", "known_error": "In our tests against HSE06 with spin–orbit coupling, r²SCAN's mean masses were 8% off for the electrons of 12 semiconductors and 13% off for the holes of nine, which were mostly too light."}, "notes": ["A carrier's mass is the harmonic mean over directions.", "The distance to the next band is the least at one k-point, among the states within 0.1 eV of the edge.", "Coordinates of k are in the reciprocal axes of the conventional cell.", "The remaining notes are on the crystal's structure and ground state.", "The gap in r²SCAN is typically 20 to 30% too narrow, by our tests."], "caution": "Some of these results are doubtful; see the notes after them.", "structure": {"cell": {"a": 6.66, "b": 3.982, "c": 6.461, "beta": 97.99}, "sites": [["La", "2a", 0, 0, 0], ["Y", "2a", 0.3981, 0, 0.4615], ["O", "2a", 0.0522, 0, 0.3871], ["O", "2a", 0.3546, 0, 0.1062], ["O", "2a", 0.6239, 0, 0.787], ["O", "2a", 0.7826, 0, 0.6462]], "relaxed_in": "r²SCAN", "starting_structure": "a calculated one from the Alexandria database"}, "values": {"electron_mass_mₑ": 1.5, "electron_masses_by_direction_mₑ": {"at 39° from c": 0.84, "along b": 1.4, "at 39° from the normal to the bc plane": 21}, "electron_density_of_states_mass_mₑ": 3.2, "effective_density_of_conduction_states_at_300_K_per_cm3": 1.4e+20, "conduction_bottom_at": "near k = (0.16, 0, −0.35)", "distance_to_the_next_conduction_band_eV": 0.66, "hole_mass_mₑ": 2.5, "hole_masses_by_direction_mₑ": {"along b": 1.4, "at 13° from the normal to the bc plane": 3.0, "at 13° from c": 6.4}, "hole_density_of_states_mass_mₑ": 5.8, "effective_density_of_valence_states_at_300_K_per_cm3": 3.5e+20, "valence_top_at": "zone-boundary point k = (0.5, 0.5, −0.5)", "distance_to_the_next_valence_band_eV": 0.02}, "ground_state": {"method": "r²SCAN", "program": "dft", "energy_above_hull_meV_per_atom": 28, "magnetic_order": "none"}, "notes_on_the_results": {"notes": ["HSE06 puts the conduction bottom near k = (1.01, 0.29, −0.47), so the electrons' masses may differ from these."]}, "run_times": {"this_property": ["r²SCAN single point with band energies, 6 runs (6 atoms, 108 k-points): from 6 s (bands at 1 k-point) to 21 s (bands at 320 k-points) on 4 vCPUs, summing to 90 s.", "BoltzTraP2, band interpolation and Boltzmann transport (6 atoms, 3 bands, 700 irreducible k-points): 11 s on 4 vCPUs (AMD EPYC).", "Together these used 6.7 vCPU-minutes."]}}